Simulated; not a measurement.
{"defect": "a vacancy of O", "passivant": "2 H", "place": "0.7 Å into the orthorhombic HfO₂ from interface 1, orthorhombic HfO₂(100) under amorphous SiO₂", "stack": "orthorhombic HfO₂(100) on amorphous SiO₂", "series": ["the passivants of one O vacancy (at O137, a vacancy of O) in a stack of orthorhombic HfO₂(100) on amorphous SiO₂, by the passivant", "2 H, at the vacancy that O137 leaves in a stack of orthorhombic HfO₂(100) on amorphous SiO₂, and in stacks of the same bonding, by the share of Zr among Hf and Zr"], "model": "The clean cell has 261 atoms and is 11.3 × 11.3 Å in the plane. It repeats 13 Å of orthorhombic HfO₂ and 13 Å of amorphous SiO₂, with no vacuum. The periodic stack has 13 Å of orthorhombic HfO₂(100), at its own lattice, and 13 Å of amorphous SiO₂, with two abrupt interfaces and no hydrogen. The crystal's longest axis is normal to the interfaces, so it is polarised along them, and not across them. The glass was melted and quenched between the crystal's faces, with springs to keep the crystal whole, on the learned potential NEP89, and then annealed on the learned potential PET-MAD, while a restraint kept the layers from polarising along the normal. This one was chosen from 8 that r²SCAN relaxed, by their energies, gaps, built-in fields and odd coordinations. r²SCAN aged it by keeping whichever of 210 local disturbances lowered it, and relaxed its atoms and its period. It is one model of many possible local structures.", "method": "Plane-wave PAW DFT in our DFT code, with waves that fade out about a cutoff of 510 eV and end at 561, the one k-point (¼, ¼, ¼) and 0.01 eV of Gaussian smearing. The meta-GGA r²SCAN and the screened hybrid HSE06 each relaxed all the atoms, at a fixed lattice. The learned potential PET-MAD, which knows no charge, relaxed 34 starts of the bare defect and 56 with the passivant, and proposed their forms. Rough neutral single points, and then the relaxed states' orbitals, suggested which charges could be stable with the Fermi level between about -0.6 and 6.9 eV on HSE06's scale below. No charge past ±4 was tried, nor past ±2 in a cell that differs from the clean one only by an O atom or an added H. r²SCAN relaxed the likeliest forms, and any that were built by rule, with the charge +2, +1 or 0 when bare and +4, +3, +2, +1 or 0 with the passivant. In each charge that the bare defect or the passivated one held, it also relaxed any new form among the lowest two that another learned potential found from those forms and 32 or more distortions. For the bare and the passivated defect that search had two rounds, whose starts and forms are counted together, repeats included. The second had more and other distortions, and handed up to twice as many forms to r²SCAN. HSE06 relaxed the lowest of them, and further starts. Each charge's lowest state was then solved again with a free spin and a search for lower electronic states. A charge counts only if it stays at the defect, and its periodic images are removed by this study's own solution of Komsa and Pasquarello's model for layered dielectrics. The single points are only of the charges that HSE06 holds. So small a cell can't show a shallow level. A layer's band edges are calculated apart, in the same functional on a k-mesh, and lined up by the potential at its inner atoms. They are the bulk material's, and lack a thin layer's confinement, though a monolayer's are those of the lone sheet. A crystal's have r²SCAN's shift from spin–orbit coupling, which nothing else has, and a glass's lie in the tails of its bands. No energy has vibrations or temperature.", "known_errors": "Against 10 measured activation energies of H₂'s reaction with dangling bonds and of the H's loss, with zero-point terms, HSE06 was 0.35 eV off on average (16% of their size). That missed our marks, but beat predicting no change between like cases. The others' mean misses were: HISS 0.36 eV (17%), r²SCAN 0.39 eV (18%). At the Si and Ge of a channel, its barriers counted from H₂ in the gas were on average 0.33 eV too low (21%), and its energies to free an H atom 0.48 eV too high (18%). Some of the measured barriers count from H₂ dissolved in the oxide, which could move that first error by 0.1 eV (6%) either way. Those are all in Si, SiGe, SiC or SiO₂, and no other material's, passivant's or step's energy was checked. r²SCAN's anharmonic X–H stretches were on average 2.6% from 12 measured ones, some of them on free surfaces. That failed our check, as it did no better between like cases than predicting no change. Against 10 measured levels of dangling bonds at Si and SiC under SiO₂, HSE06 was 0.58 eV off on average (28% of the gap). That failed our check, as it did no better between like cases than predicting no change. On Si its +1/0 levels were on average 0.31 eV too low (28%), and its 0/−1 levels 0.13 eV too high (12%). On SiC those of a C adatom over a second-layer C, which may not be the measured centre, were 2.01 eV too high (62%). Against 46 measured levels of main-group defects in bulk crystals, placed in the middle of such stacks' channels, HSE06 gave a value for 43, and was 0.13 eV off on average (7% of the gap). That missed our marks, but beat predicting no change between like cases. Against 24 measured levels of transition metals placed likewise, HSE06 was 0.18 eV off on average (13% of the gap). That passed our check. Against 9 measured levels in insulators, which are less surely assigned, HSE06 gave a value for 7, and was 0.54 eV off on average (8% of the insulator's calculated gap), mostly too low. That missed our marks, but beat predicting no change between like cases. Against 36 measured valence offsets at insulators, HSE06 was 0.73 eV off on average (36% of their size), mostly too low. That missed our marks, but beat predicting no change between like cases. HSE06's isotropic hyperfine couplings were a median of 22% from 9 measured ones. That missed our marks, but beat predicting no change between like cases. This stack's HSE06 barrier for holes from orthorhombic HfO₂ into amorphous SiO₂, as a mean over its interfaces, is 0.52 eV (52%) under the median of 2 laboratories' measurements. A 4×4 k-mesh moved r²SCAN's formation energies of seven defects by up to 0.03 eV (about 1%) in a stack on Si that is 12 Å wide, and a Si vacancy's by 0.18 eV (about 5%) in one of 11 Å. The search for forms had one round unless the method says two, and it can miss a lower one, above all in a glass. After one round, a harder search put some charge over 0.1 eV lower in r²SCAN in 18 of 70 random defects, by 0.55 eV on average (19% of those formation energies) and up to 1.3. After two, a third round did so in 8 of 50 others, by 0.47 eV on average (23% of those formation energies) and up to 1.0. A state with fewer than two unpaired electrons had our DFT code's light search for lower electronic states, and its standard one lowered none of 180 such states. In 139 defects, VASP's r²SCAN levels on the same structures differed by 0.02 eV on average (0.8% of the first layer's HSE06 gap). In 73 cases drawn at random, a wider search from another seed found a passivated form over 0.1 eV lower in r²SCAN for 21, by up to 3.44 eV (74% of its binding energy). In 69 cases, VASP's r²SCAN binding energy on the same structures differed by 0.03 eV on average (0.5%).", "notes": ["In HSE06's charge +4 the passivant has left the vacancy's neighbours, and bonds only to O229 and O135. That charge's energies and levels are those of the open vacancy with the passivant beside it.", "In HSE06's charge +3 the passivant has left the vacancy's neighbours, and bonds only to O229 and O135. That charge's energies and levels are those of the open vacancy with the passivant beside it.", "The lone interstitial: In HSE06's charge +1 it brings the new bond O94–H262. In HSE06's charge −1 it brings the new bonds Hf30–H262, Hf34–H262 and Hf40–O55.", "With the passivant: In charge +2 and 0 the atoms ended in different forms in HSE06 and r²SCAN, so part of their difference is one of structure.", "With the passivant: In charge +4 it lies 0.5 Å into the amorphous SiO₂ from interface 1, orthorhombic HfO₂(100) under amorphous SiO₂.", "With the passivant: In charge +3 it lies 0.6 Å into the amorphous SiO₂ from interface 1, orthorhombic HfO₂(100) under amorphous SiO₂.", "With the passivant: At a level outside the gap of orthorhombic HfO₂, one of the two charges would in time give its carrier to those bands. It stays at the defect here, since this thin cell's gap is wider or its own atoms hold it.", "The interstitial H that some binding energies count from isn't at the named place in every charge. In HSE06 its charge +1 lies 4.1 Å into the orthorhombic HfO₂."], "conventions": "Edges, levels and orbitals count from each functional's own valence edge of orthorhombic HfO₂, where that layer comes nearest to the bare defect, though a lone interstitial inside that layer counts from the edge at its own place. A built-in field makes that edge vary with depth, which moves any energy that changes the charge. A binding energy is what it takes to remove the passivant, and a reaction energy is negative where passivation gives energy off. An energy at an edge or at mid-gap has the Fermi level there in orthorhombic HfO₂, and each defect in its lowest held charge. Atoms keep their numbers in the clean stack, added ones follow those, and z runs across the layers. Each near atom is at its periodic image nearest the defect, so a bond may cross the cell's edge. An IAO charge is an atom's charge in our DFT code's intrinsic atomic orbitals.", "band_edges_eV": {"HSE06": {"orthorhombic HfO₂": {"valence": 0.0, "conduction": 6.03}, "amorphous SiO₂": {"valence": -0.56, "conduction": 6.91}}, "HISS": {"orthorhombic HfO₂": {"valence": 0.0, "conduction": 6.91}, "amorphous SiO₂": {"valence": -0.61, "conduction": 7.94}}, "TASK": {"orthorhombic HfO₂": {"valence": 0.0, "conduction": 5.81}, "amorphous SiO₂": {"valence": -0.56, "conduction": 7.94}}, "r²SCAN": {"orthorhombic HfO₂": {"valence": 0.0, "conduction": 4.89}, "amorphous SiO₂": {"valence": -0.49, "conduction": 5.87}}, "G₀W₀ from HSE06, in the bulk crystal, on HSE06's scale, with no like correction to the defect's levels": {"known_error": "G₀W₀'s edges aren't shown to be better than the hybrids'. It has no vertex terms or vibrations, its gap of Si is 1.41 eV, or 26% over the 1.12 measured at room temperature, and a start from r²SCAN made seven crystals' gaps 6 to 15% narrower.", "orthorhombic HfO₂": {"valence": -0.82, "conduction": 6.08}}}, "binding_energy_eV": {"against 2 free H atoms": {"with both in charge +2": {"HSE06": 5.27, "HISS": 5.39, "r²SCAN": 5.4}, "with both in charge +1": {"HSE06": 4.66, "HISS": 4.7, "r²SCAN": 4.77}, "with both in charge 0": {"HSE06": 5.88, "HISS": 6.04, "r²SCAN": 6.1}, "at the valence edge": {"HSE06": 10.28, "HISS": 11.53, "r²SCAN": 8.76}, "at mid-gap": {"HSE06": 5.27, "HISS": 5.39, "r²SCAN": 5.4}, "at the conduction edge": {"HSE06": 6.21, "r²SCAN": 6.1}}, "against 2 separate atoms of interstitial H, as found at one place 6.1 Å into the orthorhombic HfO₂": {"at mid-gap, where HSE06 gives that the charge +1": {"HSE06": 1.16, "r²SCAN": 1.69}, "at the conduction edge, where HSE06 gives that the charge −1": {"HSE06": -0.02, "r²SCAN": 0.39}}}, "reaction_energy_at_mid-gap_eV": {"exchanging atoms with H₂ molecules": {"HSE06": -0.74, "HISS": -0.87, "r²SCAN": -0.73}}, "effect on the gap of orthorhombic HfO₂": {"bare, it has a deep level in the gap; with the passivant, it has a deep level in the gap, but in charge +4 the passivant has left the vacancy": ["HSE06", "HISS", "TASK", "r²SCAN"]}, "lowest_held_charges_as_the_Fermi_level_rises_through_that_gap": {"passivated": {"HSE06": ["+4", "+2", "0", "−1"], "HISS": ["+4", "+2", "0", "−1"], "TASK": ["+4", "+2", "0", "−1"], "r²SCAN": ["+4", "+2", "0"]}}, "charge_transition_levels_eV": {"bare": {"+2/+1": {"HSE06": 4.44, "HISS": 5.06, "TASK": 3.93, "r²SCAN": 3.59}, "+1/0": {"HSE06": 4.89, "HISS": 5.6, "TASK": 4.51, "r²SCAN": 4.13}}, "passivated": {"+4/+3, which are never the lowest together in HSE06": {"HSE06": 3.6, "HISS": 4.15, "TASK": 3.14, "r²SCAN": 2.78}, "+4/+2": {"HSE06": 2.5, "HISS": 3.07, "TASK": 1.83, "r²SCAN": 1.68}, "+3/+2, which are never the lowest together in HSE06": {"HSE06": 1.4, "HISS": 1.98, "TASK": 0.52, "r²SCAN": 0.58}, "+2/+1, which are never the lowest together in HSE06": {"HSE06": 5.05, "HISS": 5.75, "TASK": 4.47, "r²SCAN": 4.22}, "+2/0": {"HSE06": 4.36, "HISS": 5.01, "TASK": 3.91, "r²SCAN": 3.51}, "+1/0, which are never the lowest together in HSE06": {"HSE06": 3.67, "HISS": 4.27, "TASK": 3.34, "r²SCAN": 2.8}, "0/−1": {"HSE06": 5.71, "HISS": 6.52, "TASK": 5.28}, "−1/−2": {"HSE06": 6.29, "HISS": 7.23, "TASK": 6.02}}}, "agreement_of_the_functionals": {"spread_of_the_binding_energy_at_mid-gap": "0.13 eV, or 2% of HSE06's binding energy", "all_give_the_reaction_with_the_elements_one_sign": true}, "bare_at_mid-gap_in_HSE06": [{"charge": "+2", "net_spin_moment_mu_B": 0, "atoms": [{"atom": "Hf45", "bonds_angstrom": {"O100": 2.029, "O117": 2.047, "O101": 2.052, "O127": 2.081, "O134": 2.117, "O225": 2.155}, "iao_charge": 1.57, "iao_charge_in_the_clean_stack": 1.51}, {"atom": "Hf49", "bonds_angstrom": {"O229": 1.969, "O132": 2.06, "O126": 2.065, "O115": 2.111, "O106": 2.311, "O250": 2.401, "O205": 2.557}, "iao_charge": 1.62, "iao_charge_in_the_clean_stack": 1.63}], "distances_across_the_defect_angstrom": {"Hf45–Hf49": 3.92}, "new_bonds_angstrom": {"Hf49–O106": 2.31, "Hf49–O250": 2.4}, "largest_move_of_a_host_atom_angstrom": {"within 5 Å": 0.89, "beyond": 0.26}, "localised_orbitals": [{"eV": 5.54, "spin": "both", "filling": 0.0, "share_on_the_near_atoms": 0.71, "largest_shares": {"Hf45": 0.35, "O229": 0.08, "O127": 0.07}}], "included_correction_for_periodic_images_eV": 0.16}], "passivated_in_HSE06": [{"charge": "+4", "net_spin_moment_mu_B": 0, "atoms": [{"atom": "H262", "bonds_angstrom": {"O229": 0.986}, "iao_charge": 0.41}, {"atom": "H263", "bonds_angstrom": {"O135": 0.961}, "iao_charge": 0.43}, {"atom": "Hf45", "bonds_angstrom": {"O100": 2.01, "O101": 2.024, "O117": 2.035, "O127": 2.072, "O134": 2.12, "O225": 2.196}, "iao_charge": 1.54, "iao_charge_in_the_clean_stack": 1.51}, {"atom": "Hf49", "bonds_angstrom": {"O132": 2.043, "O126": 2.043, "O115": 2.062, "O106": 2.094, "O229": 2.291, "O250": 2.472, "O205": 2.504}, "iao_charge": 1.64, "iao_charge_in_the_clean_stack": 1.63}], "distances_across_the_defect_angstrom": {"Hf45–Hf49": 4.06}, "new_bonds_angstrom": {"Hf49–O106": 2.09, "Hf49–O250": 2.47, "Hf50–O92": 2.79, "O135–H263": 0.96, "O229–H262": 0.99}, "largest_move_of_a_host_atom_angstrom": {"within 5 Å": 0.62, "beyond": 0.18}, "localised_orbitals": [{"eV": 4.57, "spin": "both", "filling": 0.0, "share_on_the_near_atoms": 0.79, "largest_shares": {"Hf45": 0.27, "Hf49": 0.17, "O229": 0.08, "O115": 0.05}}, {"eV": 5.17, "spin": "both", "filling": 0.0, "share_on_the_near_atoms": 0.43, "largest_shares": {"Hf45": 0.19, "Hf49": 0.1, "Hf46": 0.05, "Hf41": 0.05}}], "included_correction_for_periodic_images_eV": 0.93}, {"charge": "+3", "net_spin_moment_mu_B": 1, "atoms": [{"atom": "H262", "bonds_angstrom": {"O229": 0.969}, "iao_charge": 0.42}, {"atom": "H263", "bonds_angstrom": {"O135": 0.96}, "iao_charge": 0.43}, {"atom": "Hf45", "bonds_angstrom": {"O100": 2.024, "O117": 2.067, "O127": 2.115, "O134": 2.163, "O101": 2.171, "O225": 2.214}, "iao_charge": 1.39, "iao_charge_in_the_clean_stack": 1.51}, {"atom": "Hf49", "bonds_angstrom": {"O126": 2.025, "O115": 2.066, "O132": 2.09, "O106": 2.238, "O229": 2.367, "O205": 2.416, "O250": 2.746}, "iao_charge": 1.47, "iao_charge_in_the_clean_stack": 1.63}], "distances_across_the_defect_angstrom": {"Hf45–Hf49": 3.66}, "new_bonds_angstrom": {"Hf49–O106": 2.24, "O135–H263": 0.96, "O229–H262": 0.97}, "largest_move_of_a_host_atom_angstrom": {"within 5 Å": 0.44, "beyond": 0.08}, "hirshfeld_spins": {"Hf45": 0.34, "Hf49": 0.34}, "hyperfine_couplings_MHz": [{"atom": "Hf45", "isotope": "Hf-177", "isotropic": 280.5, "principal_values": [264.5, 265.7, 311.3]}, {"atom": "Hf49", "isotope": "Hf-177", "isotropic": 174.2, "principal_values": [160.6, 165.0, 197.0]}, {"atom": "O229", "isotope": "O-17", "isotropic": -17.3, "principal_values": [-23.0, -14.5, -14.4]}, {"atom": "O100", "isotope": "O-17", "isotropic": -6.0, "principal_values": [-10.4, -4.0, -3.7]}], "localised_orbitals": [{"eV": 2.6, "spin": "up", "filling": 1.0, "share_on_the_near_atoms": 0.86, "largest_shares": {"Hf45": 0.29, "Hf49": 0.27, "O229": 0.07, "O115": 0.05}}, {"eV": 4.85, "spin": "down", "filling": 0.0, "share_on_the_near_atoms": 0.78, "largest_shares": {"Hf49": 0.26, "Hf45": 0.24, "O229": 0.05, "O196": 0.04}}, {"eV": 5.41, "spin": "up", "filling": 0.0, "share_on_the_near_atoms": 0.37, "largest_shares": {"Hf45": 0.15, "Hf49": 0.1, "Hf41": 0.06, "Hf50": 0.04}}, {"eV": 5.54, "spin": "up", "filling": 0.0, "share_on_the_near_atoms": 0.35, "largest_shares": {"Hf45": 0.2, "Hf46": 0.05, "Hf34": 0.04, "O100": 0.04}}], "included_correction_for_periodic_images_eV": 0.6}, {"charge": "+2", "net_spin_moment_mu_B": 0, "atoms": [{"atom": "H262", "bonds_angstrom": {"O135": 0.96}, "iao_charge": 0.41}, {"atom": "H263", "bonds_angstrom": {"Hf45": 1.977, "Hf49": 2.039}, "bond_angles_degrees": [126.0], "iao_charge": -0.33}, {"atom": "Hf45", "bonds_angstrom": {"H263": 1.977, "O100": 2.051, "O117": 2.079, "O127": 2.112, "O101": 2.14, "O134": 2.178, "O225": 2.189}, "iao_charge": 1.49, "iao_charge_in_the_clean_stack": 1.51}, {"atom": "Hf49", "bonds_angstrom": {"O229": 1.986, "O126": 2.004, "H263": 2.039, "O115": 2.101, "O132": 2.125, "O250": 2.399, "O106": 2.582}, "iao_charge": 1.56, "iao_charge_in_the_clean_stack": 1.63}, {"atom": "O205", "bonds_angstrom": {"Si187": 1.616, "Si159": 1.829, "Hf43": 2.492}, "bond_angles_degrees": [88.4, 97.2, 144.5], "iao_charge": -0.89, "iao_charge_in_the_clean_stack": -0.86}], "distances_across_the_defect_angstrom": {"Hf45–Hf49": 3.58}, "new_bonds_angstrom": {"Hf45–H263": 1.98, "Hf49–O106": 2.58, "Hf49–O250": 2.4, "Hf49–H263": 2.04, "O135–H262": 0.96, "Si159–O205": 1.83}, "broken_bonds_angstrom": {"Hf49–O205": 3.35}, "largest_move_of_a_host_atom_angstrom": {"within 5 Å": 0.92, "beyond": 0.43}, "localised_orbitals": [{"eV": -0.24, "spin": "both", "filling": 1.0, "share_on_the_near_atoms": 0.77, "largest_shares": {"H263": 0.33, "O229": 0.2, "O100": 0.05}}], "included_correction_for_periodic_images_eV": 0.2, "near_atoms_angstrom": {"H263": [0.18, -0.05], "Hf45": [-1.6, 0.15, -0.86], "Hf49": [1.73, 1.19, -0.07], "O229": [1.05, 1.13, 1.79], "O100": [-0.39, 0.2, -2.52], "O126": [0.49, 2.3, -1.18], "O225": [-1.92, 1.69, 0.66], "O115": [2.34, -0.38, -1.34], "O127": [-1.52, -1.94, -1.21], "O244": [-1.29, 0.04, 2.51], "Si176": [0.26, 0.33, 2.94], "O135": [-0.5, -2.5, 1.56], "O196": [1.33, -2.81, 0.4], "O134": [-3.07, -0.42, 0.64], "Si177": [-2.58, 0.67, 1.77], "H262": [-1.2, -2.15, 2.11], "Si159": [1.23, -2.26, 2.01], "Hf50": [-0.39, -3.35, -0.49], "O117": [-2.27, 1.81, -1.91], "O205": [2.84, -1.52, 1.55], "O105": [1.13, -2.76, -2.06], "Hf43": [2.87, -2.28, -0.82], "O101": [-3.34, -0.42, -1.97], "O250": [1.87, 3.48, 0.61], "O132": [3.57, 1.69, 0.87], "O106": [3.41, 1.88, -1.91], "Si187": [4.45, -1.73, 1.59]}}, {"charge": "+1", "net_spin_moment_mu_B": 1, "atoms": [{"atom": "H262", "bonds_angstrom": {"O135": 0.958}, "iao_charge": 0.41}, {"atom": "H263", "bonds_angstrom": {"Hf45": 1.979, "Hf49": 2.04}, "bond_angles_degrees": [127.2], "iao_charge": -0.32}, {"atom": "Hf45", "bonds_angstrom": {"H263": 1.979, "O100": 2.047, "O117": 2.095, "O127": 2.119, "O101": 2.13, "O134": 2.192, "O225": 2.203}, "iao_charge": 1.49, "iao_charge_in_the_clean_stack": 1.51}, {"atom": "Hf49", "bonds_angstrom": {"O229": 1.992, "H263": 2.04, "O126": 2.068, "O132": 2.118, "O115": 2.248, "O106": 2.624, "O250": 2.628}, "iao_charge": 1.39, "iao_charge_in_the_clean_stack": 1.63}, {"atom": "Hf43", "bonds_angstrom": {"O147": 2.034, "O196": 2.05, "O94": 2.069, "O115": 2.098, "O105": 2.144, "O128": 2.207}, "iao_charge": 1.34, "iao_charge_in_the_clean_stack": 1.52}, {"atom": "O205", "bonds_angstrom": {"Si187": 1.582, "Si159": 1.708}, "bond_angles_degrees": [146.7], "iao_charge": -0.91, "iao_charge_in_the_clean_stack": -0.86}], "distances_across_the_defect_angstrom": {"Hf45–Hf49": 3.6}, "new_bonds_angstrom": {"Hf45–H263": 1.98, "Hf49–H263": 2.04, "O135–H262": 0.96, "Si159–O205": 1.71}, "broken_bonds_angstrom": {"Hf43–O205": 3.13, "Hf49–O205": 3.65}, "largest_move_of_a_host_atom_angstrom": {"within 5 Å": 1.48, "beyond": 0.56}, "hirshfeld_spins": {"Hf49": 0.36, "Hf43": 0.32}, "hyperfine_couplings_MHz": [{"atom": "Hf49", "isotope": "Hf-177", "isotropic": 220.2, "principal_values": [201.6, 211.9, 247.0]}, {"atom": "Hf43", "isotope": "Hf-177", "isotropic": 162.8, "principal_values": [149.4, 155.4, 183.8]}, {"atom": "O205", "isotope": "O-17", "isotropic": -26.4, "principal_values": [-37.1, -21.1, -20.9]}, {"atom": "O115", "isotope": "O-17", "isotropic": -21.3, "principal_values": [-31.9, -16.1, -16.1]}], "localised_orbitals": [{"eV": 0.06, "spin": "up", "filling": 1.0, "share_on_the_near_atoms": 0.54, "largest_shares": {"H263": 0.23, "O230": 0.11, "O100": 0.05}}, {"eV": 0.07, "spin": "down", "filling": 1.0, "share_on_the_near_atoms": 0.73, "largest_shares": {"H263": 0.32, "O229": 0.18, "O100": 0.06}}, {"eV": 3.82, "spin": "up", "filling": 1.0, "share_on_the_near_atoms": 0.51, "largest_shares": {"Hf49": 0.29, "Hf43": 0.26, "O115": 0.09, "O205": 0.07}}], "included_correction_for_periodic_images_eV": 0.05}, {"charge": "0", "net_spin_moment_mu_B": 0, "atoms": [{"atom": "H262", "bonds_angstrom": {"Hf45": 2.013, "Hf49": 2.092}, "bond_angles_degrees": [107.0], "iao_charge": -0.29}, {"atom": "H263", "bonds_angstrom": {"Hf45": 1.881, "Hf49": 1.964}, "bond_angles_degrees": [118.1], "iao_charge": -0.23}, {"atom": "Hf45", "bonds_angstrom": {"H263": 1.881, "H262": 2.013, "O100": 2.026, "O127": 2.062, "O134": 2.09, "O117": 2.152, "O101": 2.18}, "iao_charge": 1.36, "iao_charge_in_the_clean_stack": 1.51}, {"atom": "Hf49", "bonds_angstrom": {"H263": 1.964, "O229": 1.991, "O126": 2.068, "H262": 2.092, "O132": 2.144, "O115": 2.209, "O205": 2.419}, "iao_charge": 1.51, "iao_charge_in_the_clean_stack": 1.63}, {"atom": "O225", "bonds_angstrom": {"Si177": 1.583, "Hf46": 1.999}, "bond_angles_degrees": [127.0], "iao_charge": -0.86, "iao_charge_in_the_clean_stack": -0.85}], "distances_across_the_defect_angstrom": {"Hf45–Hf49": 3.3}, "new_bonds_angstrom": {"Hf45–H262": 2.01, "Hf45–H263": 1.88, "Hf49–H262": 2.09, "Hf49–H263": 1.96}, "broken_bonds_angstrom": {"Hf45–O225": 3.31}, "largest_move_of_a_host_atom_angstrom": {"within 5 Å": 0.93, "beyond": 0.13}, "localised_orbitals": [{"eV": 1.02, "spin": "both", "filling": 1.0, "share_on_the_near_atoms": 0.9, "largest_shares": {"H263": 0.28, "O225": 0.1, "O126": 0.1}}, {"eV": 5.99, "spin": "both", "filling": 0.0, "share_on_the_near_atoms": 0.48, "largest_shares": {"Hf45": 0.16, "Hf49": 0.06, "Hf34": 0.06, "Hf36": 0.04}}], "included_correction_for_periodic_images_eV": 0.0}, {"charge": "−1", "net_spin_moment_mu_B": 1, "atoms": [{"atom": "H262", "bonds_angstrom": {"Hf45": 1.991, "Hf49": 1.993}, "bond_angles_degrees": [103.6], "iao_charge": -0.27}, {"atom": "H263", "bonds_angstrom": {"Hf45": 1.869, "Hf49": 1.928}, "bond_angles_degrees": [111.1], "iao_charge": -0.21}, {"atom": "Hf45", "bonds_angstrom": {"H263": 1.869, "H262": 1.991, "O127": 2.084, "O100": 2.092, "O134": 2.139, "O117": 2.163, "O101": 2.264}, "iao_charge": 1.12, "iao_charge_in_the_clean_stack": 1.51}, {"atom": "Hf49", "bonds_angstrom": {"H263": 1.928, "H262": 1.993, "O229": 2.021, "O126": 2.117, "O132": 2.227, "O115": 2.273, "O205": 2.418}, "iao_charge": 1.36, "iao_charge_in_the_clean_stack": 1.63}, {"atom": "O225", "bonds_angstrom": {"Si177": 1.586, "Hf46": 1.996}, "bond_angles_degrees": [125.8], "iao_charge": -0.86, "iao_charge_in_the_clean_stack": -0.85}], "distances_across_the_defect_angstrom": {"Hf45–Hf49": 3.13}, "new_bonds_angstrom": {"Hf45–H262": 1.99, "Hf45–H263": 1.87, "Hf49–H262": 1.99, "Hf49–H263": 1.93}, "broken_bonds_angstrom": {"Hf45–O225": 3.37}, "largest_move_of_a_host_atom_angstrom": {"within 5 Å": 1.01, "beyond": 0.15}, "hirshfeld_spins": {"Hf45": 0.39, "Hf49": 0.24}, "hyperfine_couplings_MHz": [{"atom": "Hf45", "isotope": "Hf-177", "isotropic": -46.5, "principal_values": [-66.7, -41.1, -31.7]}, {"atom": "H263", "isotope": "H-1", "isotropic": -33.6, "principal_values": [-44.6, -31.7, -24.5]}, {"atom": "H262", "isotope": "H-1", "isotropic": -29.6, "principal_values": [-36.5, -33.7, -18.5]}, {"atom": "Hf49", "isotope": "Hf-177", "isotropic": -18.4, "principal_values": [-31.2, -20.8, -3.3]}], "localised_orbitals": [{"eV": 1.22, "spin": "up", "filling": 1.0, "share_on_the_near_atoms": 0.89, "largest_shares": {"H263": 0.28, "O225": 0.12, "H262": 0.12, "O229": 0.09}}, {"eV": 1.28, "spin": "down", "filling": 1.0, "share_on_the_near_atoms": 0.9, "largest_shares": {"H263": 0.3, "H262": 0.12, "O225": 0.12, "O229": 0.09}}, {"eV": 5.24, "spin": "up", "filling": 1.0, "share_on_the_near_atoms": 0.85, "largest_shares": {"Hf45": 0.28, "Hf49": 0.16, "H263": 0.1, "H262": 0.09}}], "included_correction_for_periodic_images_eV": 0.05}, {"charge": "−2", "net_spin_moment_mu_B": 0, "atoms": [{"atom": "H262", "bonds_angstrom": {"Hf45": 1.949, "Hf49": 2.001, "Hf50": 2.45}, "bond_angles_degrees": [100.2, 100.8, 156.8], "iao_charge": -0.23}, {"atom": "H263", "bonds_angstrom": {"Hf45": 1.842, "Hf49": 1.901}, "bond_angles_degrees": [108.8], "iao_charge": -0.21}, {"atom": "Hf45", "bonds_angstrom": {"H263": 1.842, "H262": 1.949, "O127": 2.081, "O100": 2.104, "O134": 2.171, "O117": 2.194, "O101": 2.309}, "iao_charge": 1.01, "iao_charge_in_the_clean_stack": 1.51}, {"atom": "Hf49", "bonds_angstrom": {"H263": 1.901, "H262": 2.001, "O229": 2.062, "O126": 2.197, "O115": 2.29, "O132": 2.3, "O205": 2.366}, "iao_charge": 1.17, "iao_charge_in_the_clean_stack": 1.63}, {"atom": "O225", "bonds_angstrom": {"Si177": 1.586, "Hf46": 1.997}, "bond_angles_degrees": [127.2], "iao_charge": -0.86, "iao_charge_in_the_clean_stack": -0.85}], "distances_across_the_defect_angstrom": {"Hf45–Hf49": 3.04}, "new_bonds_angstrom": {"Hf45–H262": 1.95, "Hf45–H263": 1.84, "Hf49–H262": 2.0, "Hf49–H263": 1.9, "Hf50–H262": 2.45}, "broken_bonds_angstrom": {"Hf45–O225": 3.35}, "largest_move_of_a_host_atom_angstrom": {"within 5 Å": 0.92, "beyond": 0.21}, "localised_orbitals": [{"eV": 1.46, "spin": "both", "filling": 1.0, "share_on_the_near_atoms": 0.9, "largest_shares": {"H263": 0.3, "H262": 0.13, "O229": 0.12, "O225": 0.1}}, {"eV": 5.88, "spin": "both", "filling": 1.0, "share_on_the_near_atoms": 0.8, "largest_shares": {"Hf49": 0.2, "Hf45": 0.18, "H262": 0.11, "H263": 0.09}}], "included_correction_for_periodic_images_eV": 0.17}], "hydrogen's_vibrations_in_r²SCAN": {"charge": "+2", "stretches_with_only_that_bond's_atoms_moving_per_cm": [{"bond": "O135–H262", "length_angstrom": 0.964, "with_H": {"harmonic": 3771, "anharmonic_fundamental": 3596}, "with_D": {"harmonic": 2745, "anharmonic_fundamental": 2652}}], "harmonic_modes_of_its_H_with_all_other_atoms_held_per_cm": [367, 780, 882, 1030, 1485, 3663], "their_zero_point_energy_eV": {"H": 0.509, "D": 0.36}}, "higher_forms_with_the_passivant": {"charge +4": {"r²SCAN": [{"eV_higher": 0.36, "net_spin_moment_mu_B": 0, "new_bonds_angstrom": {"Hf48–H263": 2.33, "Hf49–O106": 2.27, "Hf49–O250": 2.51, "Hf50–O92": 2.83, "O135–H262": 0.96, "O145–H263": 1.0}}, {"eV_higher": 0.79, "net_spin_moment_mu_B": 0, "new_bonds_angstrom": {"Hf43–O135": 2.31, "Hf48–O147": 2.28, "Hf49–O106": 2.29, "Hf49–O250": 2.52, "Hf50–O92": 2.54, "O100–H263": 0.99, "Si187–O196": 1.78, "O196–H262": 0.98}, "broken_bonds_angstrom": {"Hf43–O196": 3.53, "Hf47–O147": 2.95, "Hf50–O196": 4.89}}, {"eV_higher": 2.31, "net_spin_moment_mu_B": 0, "new_bonds_angstrom": {"Hf34–H263": 2.48, "Hf36–H263": 2.37, "Hf49–O106": 2.34, "Hf49–O250": 2.31, "O100–H262": 0.99, "O127–H263": 0.99}}]}, "charge +3": {"r²SCAN": [{"eV_higher": 0.12, "net_spin_moment_mu_B": 1, "new_bonds_angstrom": {"Hf49–O106": 2.5, "O135–H262": 0.97, "O145–H263": 0.98}}, {"eV_higher": 1.33, "net_spin_moment_mu_B": 1, "new_bonds_angstrom": {"Hf49–O106": 2.47, "O127–H263": 0.99, "O145–H262": 0.98}}, {"eV_higher": 1.99, "net_spin_moment_mu_B": 1, "new_bonds_angstrom": {"Hf45–O126": 2.7, "Hf49–O106": 2.44, "Hf49–O250": 2.5, "O100–H263": 0.97, "O127–H262": 0.99}}]}, "charge +2": {"HSE06": [{"eV_higher": 0.04, "net_spin_moment_mu_B": 0, "new_bonds_angstrom": {"Hf45–H263": 1.98, "Hf49–O106": 2.54, "Hf49–H263": 2.04, "O135–H262": 0.96}}], "r²SCAN": [{"eV_higher": 0.03, "net_spin_moment_mu_B": 0, "new_bonds_angstrom": {"Hf45–H263": 1.97, "Hf49–O106": 2.54, "Hf49–O250": 2.43, "Hf49–H263": 2.04, "O135–H262": 0.96, "Si159–O205": 1.84}, "broken_bonds_angstrom": {"Hf49–O205": 3.33}}, {"eV_higher": 0.39, "net_spin_moment_mu_B": 0, "new_bonds_angstrom": {"Hf45–H263": 2.02, "Hf49–O106": 2.26, "Hf49–H263": 2.05, "O229–H262": 0.97}}, {"eV_higher": 0.86, "net_spin_moment_mu_B": 0, "new_bonds_angstrom": {"Hf45–H263": 1.99, "Hf49–O106": 2.44, "Hf49–H263": 2.02, "O250–H262": 1.02}}, {"eV_higher": 1.21, "net_spin_moment_mu_B": 0, "new_bonds_angstrom": {"Hf45–H263": 2.16, "Hf49–O106": 2.32, "Hf49–O250": 2.42, "H262–H263": 0.77}}, {"eV_higher": 1.48, "net_spin_moment_mu_B": 0, "new_bonds_angstrom": {"Hf34–H262": 2.29, "Hf45–H263": 1.99, "Hf49–O250": 2.31, "Hf49–H263": 2.08, "O115–H262": 1.0}}, {"eV_higher": 2.94, "net_spin_moment_mu_B": 0, "new_bonds_angstrom": {"O135–H263": 0.97, "O229–H262": 0.97}}, {"eV_higher": 3.98, "net_spin_moment_mu_B": 0, "new_bonds_angstrom": {"Hf45–O126": 2.64, "O127–H263": 0.98, "O135–H262": 0.97}}, {"eV_higher": 4.33, "net_spin_moment_mu_B": 0, "new_bonds_angstrom": {"O100–H262": 0.97, "O145–H263": 0.98}}, {"eV_higher": 5.05, "net_spin_moment_mu_B": 0, "new_bonds_angstrom": {"Hf45–O126": 2.74, "O100–H263": 0.97, "O127–H262": 0.99}}]}, "charge +1": {"r²SCAN": [{"eV_higher": 0.33, "net_spin_moment_mu_B": 1, "new_bonds_angstrom": {"Hf45–H263": 1.98, "Hf49–H263": 1.98, "O135–H262": 0.97}}, {"eV_higher": 0.6, "net_spin_moment_mu_B": 1, "new_bonds_angstrom": {"Hf45–H262": 1.95, "Hf49–O106": 2.43, "Hf49–O250": 2.52, "Hf49–H263": 2.22, "H262–H263": 0.93}}]}, "charge 0": {"r²SCAN": [{"eV_higher": 0.09, "net_spin_moment_mu_B": 0, "new_bonds_angstrom": {"Hf45–H262": 1.99, "Hf45–H263": 1.89, "Hf46–H263": 2.1, "Hf49–H262": 2.04}, "broken_bonds_angstrom": {"Hf45–O225": 3.72, "Hf46–O98": 3.23}}, {"eV_higher": 1.64, "net_spin_moment_mu_B": 0, "new_bonds_angstrom": {"Hf45–H263": 1.96, "Hf49–H263": 2.07, "O135–H262": 0.96, "Si159–O205": 1.7}, "broken_bonds_angstrom": {"Hf43–O205": 3.16, "Hf49–O205": 3.68}}, {"eV_higher": 2.84, "net_spin_moment_mu_B": 0, "new_bonds_angstrom": {"Hf34–H262": 2.4, "Hf40–O55": 2.37, "Hf45–H263": 2.0, "Hf49–O250": 2.3, "Hf49–H263": 2.08, "O115–H262": 0.99}, "broken_bonds_angstrom": {"Hf34–O115": 3.05}}]}}, "run_times": ["r²SCAN relaxation in our DFT code, 30 runs (261 to 262 atoms): 95 to 2,248 s each on 16 vCPUs (AMD EPYC, AMD EPYC 9755, Intel Xeon, Intel Xeon 6975P-C).", "search of the defect's forms with the learned potential PET-MAD, 6 runs (260 to 262 atoms): 170 to 449 s each on 16 vCPUs (AMD EPYC, Intel Xeon).", "r²SCAN single point with a search for lower states in our DFT code (261 atoms): 261 s on 16 vCPUs (AMD EPYC).", "r²SCAN rough single points on the proposed forms in our DFT code, 16 runs (260 to 262 atoms): 97 to 706 s each on 16 vCPUs (AMD EPYC, AMD EPYC 9755, Intel Xeon, Intel Xeon 6975P-C, Intel Xeon Platinum 8124M).", "r²SCAN relaxation in our DFT code, 57 runs (260 to 262 atoms): 13 to 41 s each on one H100.", "relaxations with a learned potential, and not DFT, 20 runs (260 to 262 atoms): 4 to 17 s each on one shared H100.", "r²SCAN single point with a search for lower states in our DFT code, 9 runs (260 to 262 atoms): 18 to 30 s each on one H100.", "HSE06 relaxation in our DFT code, 6 runs (261 to 262 atoms): 464 to 2,354 s each on 32 vCPUs (AMD EPYC, AMD EPYC 9755, Intel Xeon).", "HSE06 single point with a search for lower states in our DFT code (261 atoms): 63 s on one H200.", "HSE06 relaxation in our DFT code, 13 runs (260 to 262 atoms): 21 to 107 s each on one H100.", "HSE06 single point with a search for lower states in our DFT code, 10 runs (260 to 262 atoms): 58 to 167 s each on one H100.", "HISS single point with a search for lower states in our DFT code, 10 runs (260 to 262 atoms): 71 to 191 s each on one H100.", "HISS single point with a search for lower states in our DFT code (261 atoms): 75 s on one H200.", "TASK single point with a search for lower states in our DFT code, 10 runs (260 to 262 atoms): 18 to 59 s each on one H100.", "TASK single point with a search for lower states in our DFT code (261 atoms): 414 s on 16 vCPUs (AMD EPYC).", "r²SCAN displacements of hydrogen in our DFT code (262 atoms): 1,820 s on 16 vCPUs (AMD EPYC 9755).", "r²SCAN single point with a search for lower states in our DFT code, 5 runs (262 atoms): 213 to 426 s each on 32 vCPUs (AMD EPYC, AMD EPYC 9755).", "HSE06 single point with a search for lower states in our DFT code, 3 runs (262 atoms): 1,472 to 2,623 s each on 32 vCPUs (Intel Xeon)."]}